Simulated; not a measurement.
{"formula": "CaCoIrP2", "space_group": "I-4m2", "property": "magnetocrystalline anisotropy and orbital moments", "method": {"name": "r²SCAN with spin–orbit coupling, in the projected form, by second variation, summed by tetrahedra", "program": "dft", "known_error": "On 20 ferromagnetic metals in our tests, given their measured structures and orders, it had the measured easy direction for 16 and the anisotropy constant within a factor of two for 10, but another order can reverse its sign. r²SCAN has no unique form for spins that can tilt. On 60 random magnets with small cells, in the DFT code but with smearing, older PAW data and coarser k-meshes, the spin–orbit part in its multicollinear form, which we trust less, differed from the projected form's by a median of 21%, and had the other sign for 6. In the projected form, second variation came within 10% of self-consistent runs for 56 of the 58 of those that had both."}, "notes": ["With so heavy an element, second variation can be a third off a self-consistent result.", "The anisotropy is for 0 K, and includes the dipolar energy. We haven't tested the orbital moments against measurements.", "The remaining notes are on the crystal's structure and ground state.", "r²SCAN puts the magnetic metals Cr, Fe and Co too low in energy beside many of their compounds, so one that has been made can seem unstable, most of all where that element is among its competing phases.", "r²SCAN can give a metal moments that are too large, or that the real one lacks, and can choose the wrong order."], "values": {"anisotropy_constant_MJ_per_m3": 0.74, "anisotropy_energy_meV_per_magnetic_atom": 0.35, "easy_axis": "c", "hard_axis": "[110]", "direction_is_clear_of_the_k_point_error": true, "orbital_moments_μB": {"spins along c": {"Co": 0.025}, "spins along [1 −1 0]": {"Co": 0.013}}}, "structure": {"cell": {"a": 3.967, "c": 9.635}, "sites": [["Ca", "2a", 0, 0, 0], ["Co", "2c", 0, 0.5, 0.25], ["Ir", "2d", 0, 0.5, 0.75], ["P", "4e", 0, 0, 0.3746]], "relaxed_in": "r²SCAN", "starting_structure": "a calculated one from the Alexandria database"}, "ground_state": {"method": "r²SCAN", "program": "dft", "energy_above_hull_meV_per_atom": 80, "magnetic_order": "antiferromagnetic"}, "notes_on_the_results": {"notes": ["In the calculated order, spins are opposed in all of the Co–Co pairs at 3.97 Å and in half at 5.57 Å. The real crystal's pattern can be another.", "Spin–orbit coupling is added to the collinear state by second variation. In r²SCAN the spin moments within atomic spheres are Co ±1.14 μB.", "The easiest direction is c. Spins along [1 −1 0] cost 0.350 meV per magnetic atom more, and along [110], the hardest, 0.402. The barrier between the first two is K = 0.74 MJ/m³, to within about 0.07 from the k-points and how they are summed. The order has less symmetry than the crystal, and this is for the domain whose spins are reversed by the shortest step along [1 −1 1] and kept by that along [111].", "In meV per magnetic atom, the energy along [1 −1 0] less that along c is made of +0.392 from spin–orbit coupling in second variation with smearing, −0.043 from removing the smearing and +0.001 from the dipolar fields between the atoms (without a sample's shape). Half the change in each element's spin–orbit energy is Ca +0.002, Co +0.140, Ir +0.276, P −0.013. That splits what two elements cause together equally between them, and would add up to the first part if second order were exact.", "Orbital moments are means over a site's atoms, projected on orthogonalised (Löwdin) atomic orbitals, in second variation, and positive where parallel to the atom's spin.", "The dipolar part is summed over the spin density of the run without spin–orbit coupling. It leaves out each atom's field on itself, taking an atom to be all the points that lie nearest to it.", "In its projected form, r²SCAN sees the spin density only along the direction that is being tested, so a tilt of the spins away from that direction has no exchange field.", "The finest k-mesh has 6,912 points. The directions' energies are summed on it by tetrahedra, which have no smearing but converge more slowly with the k-mesh. The density, the spin and orbital moments and the elements' shares have a Gaussian smearing of 0.1 eV. The PAW data and the cutoff, of 627 eV, are the defaults of the DFT code."]}, "run_times": {"this_property": ["r²SCAN single point (10 atoms, 256 k-points, spin-polarised): 32 s on 4 vCPUs (Intel Xeon).", "NumPy and SciPy, dipolar sum over the spin density: 4 s on 4 vCPUs (Intel Xeon).", "r²SCAN single point with force-theorem magnetic anisotropy, continued from the converged state, 3 runs (10 atoms, 256 k-points, spin-polarised): from 1.9 min to 19 min (6,912-point k-mesh for the non-self-consistent bands) on 4 vCPUs (Intel Xeon), summing to 29 min.", "Together these used 2.0 vCPU-hours."]}}